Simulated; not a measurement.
{"formula": "Y2SiSe", "space_group": "I4_1/amd", "property": "optical response and colour of a metal", "method": {"name": "r²SCAN", "program": "dft", "known_error": "In our tests on 21 metals, its reflectance near 633 nm missed the measured one by 4 percentage points in the median, but by 19 to 28 in copper, TiN and AuAl₂, and in an earlier test by 38 in VN."}, "notes": ["The spectrum is that of independent particles, without local fields or spin–orbit coupling. The free electrons' damping isn't calculated, but taken as 0.1 eV. The transitions between bands are smeared by 0.1 eV, and their lifetimes, which would smooth peaks and dips, are left out.", "A reflectance is a flat surface's at normal incidence, and the colour is that of its mirror reflection in daylight. They and ε are means over polarisations. The film is free-standing and has that mean ε, and the sunlight is AM1.5G. The sphere is far smaller than the wavelength, and a value for a range is a mean over photon energy.", "The lowest plasmon is taken as the first energy at which ε₁ rises through zero with an ε₂ under 2, or under 5 if that zero is sharp. The strongest peak of energy loss can lie far higher. Over 8 eV ε₁ often grazes zero, so the plasmon can be many eV wide, and another zero could have counted. Its energy hasn't been tested against measurement."], "structure": {"origin_choice": 2, "cell": {"a": 5.81, "c": 11.712}, "sites": [["Y", "8e", 0, 0.25, 0.1197], ["Si", "4a", 0, 0.75, 0.125], ["Se", "4b", 0, 0.25, 0.375]], "relaxed_in": "r²SCAN", "starting_structure": "a calculated one from the Alexandria database"}, "values": {"unscreened_plasma_energy_of_free_electrons_eV": 1.84, "polarisation_of_plasmon_and_onset": "none, as they are those of the mean ε", "lowest_plasmon_eV": 15.67, "interband_onset_eV": null, "reflectance_percent": {"450 nm": 35, "550 nm": 34, "633 nm": 34, "650 nm": 36}, "permittivity_at_633_nm": {"ε1": 4.5, "ε2": 8.9}, "interband_ε2": {"0.5 eV": 18, "0.75 eV": 17, "1 eV": 15, "1.25 eV": 14, "1.5 eV": 13, "2 eV": 8.6, "3 eV": 9.5, "5 eV": 7.5}, "colour_CIELAB": {"L*": 65, "a*": 0, "b*": -2, "C*": 2}, "sunlight_absorbed_by_an_opaque_piece_percent": 60, "daylight_through_a_10_nm_film_percent": 43, "width_of_hyperbolic_range_eV": 0.0, "absorption_of_a_small_sphere_in_water_um2_per_um3": {"400 to 700 nm": 15, "700 to 1350 nm": 6.9}, "mean_interband_ε2_from_800_to_2500_nm": 15}, "ground_state": {"method": "r²SCAN", "program": "dft", "energy_above_hull_meV_per_atom": 12, "magnetic_order": "none"}, "notes_on_the_results": {"notes": ["The free electrons' plasma energy is 1.84 eV (1.8 across c and 1.9 along c). The mean ε₁ first rises through zero at 0.37 eV, but with an ε₂ of 24 that is too damped to count as a plasmon. The lowest zero that is sharp, or has little loss, is the plasmon at 15.67 eV.", "The mean ε₂ of the transitions between bands is already over 1 at 0.3 eV, the lowest energy that is looked at, so no onset is given. A clear window, in which it stays under 1 just above the plasmon, is looked for only where the plasmon lies under 5 eV.", "The absorption of a small sphere of it in water has no strong, clear peak between 0.5 and 5 eV, but rises to 53 μm² per μm³ by 5 eV. The sphere's plasmon needs ε₁ near −3.5 and a small ε₂.", "From 6.08 eV to 6.83 eV, ε₁ is negative for one polarisation and positive for another, and that is the widest of several such stretches. But to count as hyperbolic it has to be larger in size than ε₂ in both, and no such range is 0.05 eV wide. Within that stretch it comes nearest at 6.26 eV, where ε is 1.1 + 6.6i across c and −1.2 + 7.2i along c."]}, "run_times": {"this_property": ["r²SCAN single point with independent-particle optics (8 atoms, 288 k-points, 144-point k-mesh for the optics, 119 bands, k·p interpolation between the k-points): 54 s on 4 vCPUs (AMD EPYC)."]}}